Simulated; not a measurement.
{"formula": "Rb2NiP2", "space_group": "Cmcm", "property": "relaxed structure and formation energy", "method": {"name": "r²SCAN+rVV10", "program": "dft"}, "notes": ["A learned potential took the relaxation's first steps, and DFT finished it. No distortion of lower symmetry was looked for, except any that an order of spins or orbitals brings, so the crystal may be unstable against one.", "The hull is built from a list of measured and predicted phases of these elements, in the same method. Most of those were relaxed by a learned potential and then loosely by DFT, which in a few left the potential's cell as it was.", "In our tests the cohesive energies of 22 transition metals missed by 0.4 eV per atom on average, and a compound carries its elements' errors in proportion.", "A label such as Rb1 counts that element's sites, in the structure's order.", "The formation energy is relative to bcc Rb, ferromagnetic fcc Ni and black P (measured enthalpies usually start from red P or else from white P, which lies higher).", "Our list of phases has no other structure of this formula, so none was compared.", "The relaxed crystal is itself among the listed phases, one from the Materials Project."], "caution": "Some of these results are doubtful; see the notes after them.", "structure": {"cell": {"a": 6.61, "b": 13.91, "c": 5.695}, "sites": [["Rb", "4c", 0, 0.2131, 0.25], ["Rb", "4c", 0, 0.5896, 0.25], ["Ni", "4a", 0, 0, 0], ["P", "8g", 0.1646, 0.9042, 0.25]], "relaxed_in": "r²SCAN+rVV10", "before_relaxation": {"source": "a calculated one from the Materials Project", "space_group": "Cmcm", "cell": {"a": 6.671, "b": 14.057, "c": 5.735}, "sites": [["Rb", "4c", 0, 0.2125, 0.25], ["Rb", "4c", 0, 0.5871, 0.25], ["Ni", "4a", 0, 0, 0], ["P", "8g", 0.1623, 0.9052, 0.25]]}}, "values": {"formation_energy_eV_per_atom": -0.565, "energy_above_hull_meV_per_atom": 0, "cohesive_energy_eV_per_atom": 3.3, "band_gap_eV": 0.7, "gap_is_direct": false, "least_direct_gap_eV": 0.86, "density_g_per_cm3": 3.7, "volume_Å3_per_atom": 26.18, "magnetic_order": "none", "dimensions_of_bonding": 3, "is_polar": false, "nearest_neighbours_Å": {"P–P": 2.18, "Ni–P": 2.23, "Rb–Ni": 3.29, "Rb–P": 3.4}, "neighbours": {"Rb1": "2 Ni at 3.29 Å, 6 P at 3.46 Å and 4 Rb (2 at 3.72 and 2 at 3.95 Å)", "Rb2": "6 P (2 at 3.40 and 4 at 3.61 Å), 6 Rb (2 at 3.72, 2 at 3.78 and 2 at 3.95 Å) and 4 Ni at 3.81 Å", "Ni": "4 P at 2.23 Å, 2 Ni at 2.85 Å and 2 Rb at 3.29 Å", "P": "1 P at 2.18 Å, 2 Ni at 2.23 Å and 6 Rb (1 at 3.40, 3 at 3.46 and 2 at 3.61 Å)"}, "lowest_mixture_of_other_formulas": [{"formula": "RbNi2P2", "space_group": "C2/m", "share_of_atoms": 0.5, "formation_energy_eV_per_atom": -0.588, "structure_is_from": "Alexandria"}, {"formula": "Rb5P4", "space_group": "C2/m", "share_of_atoms": 0.386, "formation_energy_eV_per_atom": -0.521, "structure_is_by_analogy": true}, {"formula": "Rb3P", "space_group": "P6_3/mmc", "share_of_atoms": 0.114, "formation_energy_eV_per_atom": -0.301, "structure_is_by_analogy": true}], "energy_above_that_mixture_meV_per_atom": -36}, "notes_on_the_results": {"notes": ["Through its 4 P, Ni shares edges with 2 Ni. That count leaves out Rb.", "No moments survive from a start with parallel spins.", "The band gap is indirect, from Γ to a point near k = (0.58, 0.04, 0.3). The least direct gap lies at a point near k = (0.53, 0.22, 0). Here k is in the reciprocal axes of the conventional cell.", "At its size, the gap in r²SCAN+rVV10 is typically 20 to 40% too narrow, by our tests, and can be under half the real one."], "on_the_method": {"known_error": "On compounds with a large volume per atom in our tests, it missed measured formation enthalpies by 0.06 eV per atom and volumes by 1.7% on average. Its competing phases and elements may have used any of our builds. Put on one zero, their energies agreed within 0.13 meV per atom in nine of ten, but about one magnetic run in fifty ended in another state."}}, "run_times": {"relaxation_and_ground_state": ["r²SCAN+rVV10 single point, 3 runs (10 atoms): from 7 s (160 k-points) to 17 s (192 k-points) on 4 vCPUs (AMD EPYC), summing to 33 s.", "r²SCAN+rVV10 relaxation (10 atoms, 80 k-points, 6 steps): 8 s on 16 vCPUs (AMD EPYC).", "r²SCAN+rVV10 single point with band energies (10 atoms, 96 k-points, bands at 96 k-points): 20 s on 16 vCPUs (Intel Xeon).", "r²SCAN+rVV10 single point with band energies, 2 runs (10 atoms, 96 k-points): 14 s (bands at 25 k-points) and 16 s (bands at 35 k-points) on 4 vCPUs (AMD EPYC).", "Together these used 12 vCPU-minutes."]}}